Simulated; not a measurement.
{"material": "amorphous SiO₂/largely crystalline HfO₂ with an oxide layer of 75% La and 25% Lu", "family": "dipole layers between amorphous silica and largely crystalline hafnia", "design": {"dopant": "Lu", "codopant": "La", "share": 75}, "added_cations_1e14_per_cm2": {"La": 5.44, "Lu": 1.81}, "method": "Learned potentials made this structure. NEP89 quenched the two films, and PET-MAD relaxed them, and then, with every mass set to 25 u, melted the middle of the stack at 5000 K, held it at 3200 K for 4.5 ps, cooled it to 1400 K in 9 ps and then to 100 K, and relaxed it. r²SCAN at 500 eV (PAW, Γ point, dipole correction) then relaxed it for up to 12 steps, towards 0.12 eV/Å. Atoms tagged 0 stayed where the potentials put them, and those tagged 2 moved as one body. The undoped stacks' and crystalline oxides' values were calculated beforehand in the DFT code, with the same PAW files. A threshold shift is the vacuum step of a blank, which is the same stack with a layer of HfO₂, less this stack's.", "check_against_measurements": "This method missed its check: for six elements, differences between mean shifts were 0.32 V off, where 0.25 was allowed and predicting no change gives 0.44. That supports a large change's direction, and not its size. The other quantities are unchecked. No measured shift was compared for Lu.", "limits": "There is no silicon channel, gate metal or fixed charge, and the layer was put at the interface by hand. The potentials have no explicit long-range electrostatics. PET-MAD's energies favour large dipoles more than r²SCAN's do, so it probably exaggerates differences between layers. The slab's free faces can set its gap. The melt's height is fixed by an assumed volume for each oxide, which the added thickness mostly repeats.", "note": "This is one small glass. Its step scatters from glass to glass by 0.6 to 1.2 V, depending on the layer, so only the mean of many is a prediction. A state's shares are as the DFT code divides it among the atoms, and another division would give other shares.", "zero_of_the_shifts": "The blank only adds HfO₂ to HfO₂, which should shift nothing, yet its vacuum step lies 0.26 ± 0.05 V from that of the stack with no layer, for an unknown cause. So the zero of these shifts is unsure by about that much, and those from the blank were mostly more negative than the measured ones.", "threshold_shift_of_all_cells_V": {"mean": -0.518, "standard_error": 0.065, "cells": 128, "mean_from_the_stack_with_no_layer": -0.254}, "r2SCAN": {"vacuum_step_hafnia_less_silica_eV": -1.302, "slab_gap_eV": 4.309, "highest_filled_state_shares": {"O": 0.91, "Si": 0.01, "Hf": 0.03, "La": 0.01, "Lu": 0.04}, "lowest_empty_state_shares": {"O": 0.4, "Si": 0.0, "Hf": 0.6, "La": 0.0, "Lu": 0.0}, "threshold_shift_V": -0.321, "largest_force_left_eV_per_angstrom": 0.949, "dopants": {"La": {"effective_coordination_number": 5.7, "oxygen_bond_angstrom": 2.424, "share_of_its_oxygens_on_Si": 0.4, "share_of_its_oxygens_on_Hf": 0.63}, "Lu": {"effective_coordination_number": 5.77, "oxygen_bond_angstrom": 2.217, "share_of_its_oxygens_on_Si": 0.27, "share_of_its_oxygens_on_Hf": 0.73}}, "Si_O_Si_bridges": 43, "oxygens_on_one_Si": 10, "O_O_bonds": 0}, "structure_from_the_learned_potentials": {"cell_angstrom": [10.5, 10.5, 29.0], "elements": "O Si O Si O O O Si Si Si Si O O O O O O O Si O O O O O O O O Si Si O O O Si Si Si Si O O O O O Si O Si Si O O Si O O O Si Si Si O O Si O O O O O O O O O O Si Si O O Si O O O O Hf O Hf O Hf O O O O O O O Hf O O O O Hf O Hf Hf Hf Hf Hf O O O O O O O O Hf Hf O O O O O O O O Hf Hf O O Hf O Hf O O Hf O Hf O Hf O O Hf O Hf O Hf Hf O Hf O O La O O O La O Lu Lu O O La O O O O La La O O La", "tags": "11100011011101111000110011011101001011001111000111100000000100000100000112211211111112122112122122112222121111211122211212222222211211212212112211111111111111111111", "positions_angstrom": [[10.3, 5.571, 12.228], [5.483, 9.587, 14.488], [6.855, 2.335, 10.058], [8.991, 2.382, 6.175], [5.299, 9.043, 7.074], [9.316, 6.219, 5.089], [5.934, 0.613, 14.201], [8.92, 0.378, 11.229], [4.609, 7.704, 7.657], [1.942, 3.314, 10.893], [7.692, 8.788, 12.881], [1.846, 10.043, 9.818], [9.418, 9.768, 7.436], [10.404, 10.367, 11.581], [6.918, 5.642, 9.46], [5.3, 6.329, 11.497], [4.325, 5.135, 9.366], [3.86, 3.095, 7.962], [1.38, 1.75, 6.534], [6.755, 5.609, 5.082], [2.715, 3.839, 12.18], [4.872, 7.602, 9.258], [10.026, 8.776, 5.088], [5.055, 3.831, 5.823], [8.479, 7.436, 12.539], [8.833, 0.8, 9.658], [8.08, 2.36, 7.529], [5.449, 6.161, 9.932], [9.843, 4.628, 10.979], [8.125, 5.191, 13.756], [10.437, 7.407, 7.287], [6.09, 8.625, 13.227], [5.292, 5.45, 5.755], [2.692, 6.386, 6.106], [2.582, 0.813, 9.223], [8.342, 5.941, 8.715], [6.379, 3.213, 12.65], [9.645, 5.447, 9.574], [0.071, 2.704, 6.447], [8.96, 0.892, 5.47], [1.968, 4.203, 9.538], [0.811, 9.249, 10.771], [0.312, 3.314, 11.046], [9.264, 6.233, 13.318], [9.948, 10.167, 5.938], [8.339, 5.241, 7.274], [8.464, 3.611, 5.256], [7.596, 1.483, 8.84], [7.824, 9.733, 11.576], [1.611, 8.276, 11.714], [8.284, 9.406, 14.265], [4.161, 2.634, 6.44], [5.199, 0.071, 7.589], [8.218, 5.172, 5.655], [0.951, 0.298, 5.936], [2.693, 2.35, 5.768], [10.4, 7.28, 5.656], [2.547, 5.174, 7.199], [3.906, 0.121, 8.567], [10.289, 8.554, 9.713], [8.208, 7.57, 8.556], [5.4, 6.366, 7.122], [3.919, 6.022, 5.072], [6.625, 0.3, 8.297], [1.715, 1.569, 8.097], [2.724, 1.87, 10.5], [4.995, 1.237, 6.463], [9.597, 8.398, 8.286], [3.162, 4.442, 8.527], [3.12, 7.67, 7.0], [1.366, 6.71, 5.254], [7.46, 2.846, 11.526], [5.13, 0.824, 18.134], [1.747, 9.698, 23.924], [1.748, 6.2, 23.928], [6.626, 5.915, 16.093], [4.123, 4.556, 19.828], [1.745, 2.697, 23.924], [9.185, 8.139, 19.674], [10.247, 6.272, 20.087], [4.092, 0.792, 19.808], [2.234, 7.895, 18.41], [2.792, 6.174, 20.09], [5.365, 6.228, 20.211], [7.634, 5.007, 18.868], [4.152, 4.45, 21.915], [4.559, 3.864, 14.537], [9.401, 4.456, 21.913], [2.898, 7.948, 23.5], [2.417, 1.242, 18.782], [0.048, 9.676, 20.261], [9.405, 7.948, 21.915], [2.455, 1.804, 14.078], [2.894, 0.948, 23.497], [6.672, 0.95, 22.111], [1.426, 5.924, 18.558], [0.312, 9.698, 22.395], [5.562, 6.2, 22.399], [3.84, 7.928, 19.831], [1.35, 9.792, 18.541], [9.398, 0.954, 21.912], [1.427, 4.45, 22.11], [9.438, 9.702, 23.863], [9.436, 2.702, 23.864], [2.059, 5.867, 16.715], [9.44, 6.2, 23.87], [8.089, 2.534, 19.58], [2.391, 4.067, 18.938], [1.075, 2.667, 18.343], [9.187, 4.328, 19.802], [6.676, 4.451, 22.109], [1.395, 2.75, 16.396], [0.07, 2.677, 20.266], [4.909, 7.798, 18.097], [4.148, 0.949, 21.914], [6.999, 6.199, 23.927], [4.189, 9.701, 23.872], [10.235, 8.399, 18.002], [6.266, 6.197, 18.038], [8.143, 0.95, 23.496], [7.671, 0.531, 17.064], [4.189, 6.197, 23.868], [8.148, 7.949, 23.499], [1.432, 7.949, 22.108], [2.894, 4.447, 23.498], [6.996, 2.702, 23.925], [6.679, 7.948, 22.11], [5.558, 2.701, 22.398], [6.998, 9.698, 23.925], [9.198, 0.911, 19.805], [10.054, 0.918, 14.893], [5.56, 9.698, 22.399], [10.412, 4.434, 18.233], [2.787, 9.667, 20.022], [0.309, 2.7, 22.395], [7.245, 3.001, 15.609], [8.146, 4.45, 23.498], [1.423, 0.949, 22.108], [1.343, 1.017, 15.442], [0.311, 6.201, 22.399], [4.994, 2.696, 20.212], [6.496, 4.468, 14.595], [4.154, 7.955, 21.917], [4.186, 2.699, 23.867], [6.525, 2.648, 17.83], [5.029, 4.58, 18.048], [3.216, 6.563, 14.262], [7.713, 7.69, 18.264], [3.714, 7.687, 12.403], [10.422, 0.901, 18.21], [7.99, 1.024, 15.034], [6.408, 9.62, 18.089], [8.421, 1.646, 12.136], [8.008, 9.828, 19.713], [3.299, 7.891, 16.135], [10.027, 6.767, 14.641], [5.297, 9.613, 20.223], [1.893, 9.902, 16.564], [5.916, 8.992, 15.935], [2.342, 4.506, 14.673], [4.313, 2.062, 12.942], [8.36, 4.114, 11.242], [3.894, 9.368, 14.243], [8.817, 7.997, 16.063]]}, "structure_after_r2SCAN": {"cell_angstrom": [10.5, 10.5, 29.0], "elements": "O Si O Si O O O Si Si Si Si O O O O O O O Si O O O O O O O O Si Si O O O Si Si Si Si O O O O O Si O Si Si O O Si O O O Si Si Si O O Si O O O O O O O O O O Si Si O O Si O O O O Hf O Hf O Hf O O O O O O O Hf O O O O Hf O Hf Hf Hf Hf Hf O O O O O O O O Hf Hf O O O O O O O O Hf Hf O O Hf O Hf O O Hf O Hf O Hf O O Hf O Hf O Hf Hf O Hf O O La O O O La O Lu Lu O O La O O O O La La O O La", "tags": "11100011011101111000110011011101001011001111000111100000000100000100000112211211111112122112122122112222121111211122211212222222211211212212112211111111111111111111", "positions_angstrom": [[10.131, 5.466, 12.289], [5.102, 9.345, 14.302], [6.764, 2.39, 9.92], [8.991, 2.382, 6.175], [5.299, 9.043, 7.074], [9.316, 6.219, 5.089], [5.514, 0.419, 14.126], [8.779, 0.368, 11.201], [4.609, 7.704, 7.657], [1.831, 3.293, 10.83], [7.451, 8.7, 12.731], [1.8, 10.05, 9.847], [9.418, 9.768, 7.436], [10.281, 10.409, 11.602], [6.899, 5.609, 9.396], [5.388, 6.24, 11.492], [4.284, 5.127, 9.413], [3.86, 3.095, 7.962], [1.38, 1.75, 6.534], [6.755, 5.609, 5.082], [2.57, 3.824, 12.128], [4.862, 7.571, 9.263], [10.026, 8.776, 5.088], [5.055, 3.831, 5.823], [8.2, 7.315, 12.354], [8.802, 0.805, 9.628], [8.08, 2.36, 7.529], [5.461, 6.129, 9.92], [9.707, 4.561, 11.002], [7.92, 5.371, 14.021], [10.437, 7.407, 7.287], [5.814, 8.531, 13.003], [5.292, 5.45, 5.755], [2.692, 6.386, 6.106], [2.563, 0.787, 9.213], [8.342, 5.941, 8.715], [6.092, 3.186, 12.453], [9.595, 5.41, 9.611], [0.071, 2.704, 6.447], [8.96, 0.892, 5.47], [1.921, 4.189, 9.489], [0.718, 9.305, 10.805], [0.198, 3.265, 10.981], [9.096, 6.274, 13.272], [9.948, 10.167, 5.938], [8.339, 5.241, 7.274], [8.464, 3.611, 5.256], [7.58, 1.49, 8.809], [7.703, 9.676, 11.462], [1.498, 8.386, 11.816], [7.942, 9.225, 14.18], [4.161, 2.634, 6.44], [5.199, 0.071, 7.589], [8.218, 5.172, 5.655], [0.951, 0.298, 5.936], [2.693, 2.35, 5.768], [10.4, 7.28, 5.656], [2.547, 5.174, 7.199], [3.906, 0.121, 8.567], [10.264, 8.565, 9.722], [8.208, 7.57, 8.556], [5.4, 6.366, 7.122], [3.919, 6.022, 5.072], [6.625, 0.3, 8.297], [1.715, 1.569, 8.097], [2.669, 1.868, 10.468], [4.995, 1.237, 6.463], [9.597, 8.398, 8.286], [3.162, 4.442, 8.527], [3.12, 7.67, 7.0], [1.366, 6.71, 5.254], [7.276, 2.827, 11.424], [3.865, 0.559, 17.583], [0.43, 9.479, 23.372], [0.431, 5.982, 23.376], [5.754, 5.679, 15.723], [2.825, 4.341, 19.29], [0.428, 2.479, 23.372], [7.969, 7.926, 19.221], [8.99, 6.026, 19.593], [2.818, 0.59, 19.256], [0.94, 7.688, 17.855], [1.545, 5.993, 19.565], [4.094, 6.022, 19.64], [6.305, 4.701, 18.327], [2.835, 4.232, 21.363], [4.293, 3.446, 14.474], [8.085, 4.237, 21.362], [1.581, 7.73, 22.948], [1.084, 1.068, 18.426], [-1.208, 9.53, 19.694], [8.088, 7.729, 21.363], [2.018, 1.62, 13.709], [1.578, 0.73, 22.945], [5.356, 0.732, 21.559], [0.184, 5.697, 18.081], [-1.005, 9.48, 21.843], [4.246, 5.981, 21.847], [2.582, 7.728, 19.236], [0.093, 9.615, 18.024], [8.082, 0.736, 21.36], [0.11, 4.232, 21.558], [8.121, 9.484, 23.311], [8.119, 2.484, 23.312], [1.136, 5.471, 16.38], [8.123, 5.981, 23.318], [6.734, 2.375, 19.23], [1.04, 3.816, 18.618], [-0.191, 2.47, 17.766], [7.905, 4.084, 19.257], [5.36, 4.233, 21.557], [0.711, 2.489, 15.986], [-1.258, 2.434, 19.659], [3.679, 7.653, 17.488], [2.831, 0.731, 21.362], [5.682, 5.981, 23.376], [2.872, 9.482, 23.32], [8.976, 8.181, 17.494], [4.982, 6.001, 17.573], [6.827, 0.732, 22.944], [6.608, 0.562, 17.326], [2.872, 5.979, 23.316], [6.831, 7.73, 22.947], [0.115, 7.731, 21.556], [1.578, 4.229, 22.946], [5.679, 2.483, 23.374], [5.362, 7.73, 21.558], [4.242, 2.482, 21.846], [5.681, 9.48, 23.373], [7.812, 0.708, 19.103], [9.315, 1.081, 14.503], [4.243, 9.48, 21.847], [9.145, 4.24, 17.647], [1.539, 9.439, 19.464], [-1.008, 2.482, 21.843], [6.767, 2.759, 15.446], [6.829, 4.232, 22.946], [0.106, 0.731, 21.556], [0.612, 0.882, 14.873], [-1.006, 5.982, 21.847], [3.722, 2.491, 19.635], [6.181, 4.22, 14.358], [2.837, 7.737, 21.365], [2.869, 2.481, 23.315], [5.231, 2.5, 17.367], [3.675, 4.423, 17.461], [2.678, 6.205, 14.069], [6.467, 7.376, 17.965], [3.491, 7.255, 12.329], [9.192, 0.722, 17.526], [7.489, 0.67, 15.263], [5.262, 9.386, 17.83], [8.171, 1.618, 12.021], [6.753, 9.52, 19.435], [1.751, 7.65, 15.527], [9.863, 7.04, 14.462], [4.018, 9.384, 19.702], [0.854, 9.842, 16.102], [5.754, 8.83, 15.695], [2.009, 4.126, 14.621], [4.012, 1.853, 12.774], [8.211, 4.106, 11.308], [3.544, 9.023, 14.108], [7.66, 7.256, 15.698]]}, "run_times": ["melt and quench of 2 cells with the learned potential PET-MAD, 64 runs (164 atoms): 2,238 to 6,788 s each on 4 vCPUs (AMD EPYC, Intel Xeon).", "r²SCAN relaxation, 128 runs (164 atoms): 142 to 1,430 s each on 16 vCPUs (AMD EPYC, Intel Xeon).", "HSE06 single point, 4 runs (164 atoms): 454 to 847 s each on 16 vCPUs (AMD EPYC, Intel Xeon)."]}